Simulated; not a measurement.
{"material": "amorphous Sn₅₂Zn₂₈Ge₂₀ oxide", "family": "amorphous oxide semiconductors", "design": {"base": "Sn", "second": "Zn", "second_percent": 28, "third": "Ge", "third_percent": 20, "fourth": null, "fourth_percent": 0}, "nominal_atomic_percent": {"Ge": 7.35, "O": 63.24, "Sn": 19.12, "Zn": 10.29}, "method": "One cell of this glass, which learned potentials quenched from the melt and DFT then relaxed. One cell's values scatter about the glass's. Springs kept the hot anions from pairing. So fast a quench leaves more disorder than a real glass has, and the composition may really crystallise or unmix. VASP then calculated the cells in r²SCAN+rVV10 at one k-point, without spin. A learned potential proposes how the ions follow a strain or a field, and directions in which it slides are pinned. That can leave one cell's modulus a fifth too high. The moduli are Voigt's averages, an upper bound. Neighbours are counted within 1.32 times the cation's usual distance to its three nearest anions, and their means are over the cations. The mean bond length averages each kind of bond's median. The formation energy is from the elements' crystals and molecules, with no correction. The electrons' responses are plain r²SCAN's. The spectrum is of independent electrons on a finer mesh, with the empty bands raised by HSE06's shift. Tauc's line is fitted where α is 30,000 to 200,000 per cm, and no gap is given where it ends well below the cells' lowest transitions. The index is at 633 nm, from ε∞ in a finite field, with that spectrum's dispersion.", "check_against_measurements": {"summary": "Against measurements on dense films and bulk glasses of oxides and oxynitrides, this method's mean error, and its root-mean-square error in a change, were: density 1% low and 5% (45 cases); Young's modulus 18% low and 21% (29 cases); index 1% high and 3% (34 cases); dielectric constant κ 3% low and 37% (76 cases); Tauc gap 13% low and 23% (31 cases, and 1 with no value). Over amorphous materials of all sorts, they were 1% high and 2% for 50 bond lengths, and 1% high and 13% for 53 coordination numbers. No formation energy or thermal conductivity was compared.", "properties": {"density": {"bar": "met", "least_change_taken_as_resolved": "12%"}, "Young's modulus": {"bar": "missed, with an error in a change of 21% (23% among films), against a bar of 11% and 64% for predicting no change", "least_change_taken_as_resolved": "26%"}, "refractive index": {"bar": "missed, with an error in a change of 4.1% among films, against a bar of 3.5% and 19% for predicting no change", "least_change_taken_as_resolved": "7%"}, "dielectric constant κ": {"bar": "missed, with an error in a change of 37% (45% among films), against a bar of 15% and 90% for predicting no change", "least_change_taken_as_resolved": "57%"}, "mean bond length": {"bar": "missed, with an error in a change of 2.7% among films, against a bar of 2% and 22% for predicting no change", "least_change_taken_as_resolved": "4%"}, "mean coordination number": {"bar": "missed, with an error in a change of 13% (15% among films), against a bar of 10% and 69% for predicting no change", "least_change_taken_as_resolved": "17%"}}}, "atoms_in_the_cell": {"Ge": 8, "O": 64, "Sn": 19, "Zn": 10}, "density_g_per_cm3": 5.92, "youngs_modulus_gpa": 116.597, "mean_coordination": 5.135, "mean_bond_length_angstrom": 1.999, "formation_energy_ev_per_atom": -1.708, "bulk_modulus_gpa": 96.224, "shear_modulus_gpa": 44.913, "failures": [], "structure_from_the_learned_potential": {"cubic_cell_side_angstrom": 10.837, "positions_angstrom": {"Ge": [[2.822, 7.461, 10.732], [9.895, 0.635, 6.179], [1.208, 1.864, 10.088], [5.85, 7.301, 0.621], [0.21, 7.498, 9.478], [9.687, 5.139, 8.861], [0.612, 1.77, 2.286], [1.802, 9.735, 7.212]], "O": [[0.807, 2.861, 0.81], [3.162, 9.438, 8.255], [9.462, 6.976, 8.699], [1.904, 3.654, 5.86], [10.435, 2.327, 5.851], [9.044, 4.806, 7.133], [1.25, 0.228, 1.792], [9.724, 1.698, 2.537], [4.671, 10.832, 0.773], [10.356, 10.589, 4.67], [1.911, 7.137, 9.278], [1.521, 8.549, 5.928], [2.622, 4.556, 10.086], [1.973, 6.784, 1.222], [7.352, 0.879, 10.651], [8.517, 9.608, 9.725], [6.489, 4.194, 6.339], [8.468, 4.168, 9.623], [0.745, 6.0, 5.274], [3.283, 5.973, 4.077], [1.193, 2.705, 8.583], [5.398, 1.157, 5.463], [10.688, 5.751, 10.41], [1.513, 0.15, 9.641], [5.602, 4.256, 9.934], [7.278, 6.627, 10.511], [6.844, 0.661, 2.649], [4.395, 3.57, 3.949], [7.027, 2.096, 7.83], [10.726, 8.688, 10.749], [2.892, 9.262, 3.608], [6.897, 6.832, 7.413], [3.268, 5.836, 7.232], [8.784, 7.329, 5.024], [2.871, 9.192, 0.274], [9.205, 0.343, 7.829], [3.041, 1.776, 10.586], [9.297, 4.697, 4.578], [8.74, 6.795, 2.368], [3.027, 0.181, 6.072], [8.47, 3.689, 1.371], [8.261, 0.831, 5.396], [0.579, 4.876, 2.787], [8.331, 9.477, 2.25], [6.209, 8.868, 10.443], [6.842, 9.414, 7.729], [4.195, 8.321, 5.842], [4.432, 6.894, 10.501], [5.902, 8.383, 2.066], [0.207, 8.069, 3.044], [5.612, 2.949, 1.316], [2.961, 4.163, 1.761], [0.466, 5.048, 7.948], [7.083, 3.013, 3.982], [4.066, 0.671, 3.303], [5.926, 5.73, 1.616], [10.266, 1.269, 10.326], [6.422, 6.379, 4.44], [0.751, 0.316, 6.955], [0.337, 8.92, 8.221], [5.114, 0.55, 8.742], [4.032, 3.069, 7.913], [6.349, 9.286, 4.669], [1.568, 2.301, 3.651]], "Sn": [[4.076, 3.475, 0.185], [5.497, 2.09, 3.115], [7.143, 4.644, 0.329], [7.573, 7.979, 8.971], [10.738, 4.292, 6.096], [2.443, 4.163, 3.78], [7.204, 0.298, 8.692], [7.015, 2.292, 5.851], [2.709, 6.932, 5.73], [4.42, 10.1, 4.814], [7.397, 7.939, 3.501], [10.253, 6.407, 3.744], [6.669, 10.254, 1.09], [7.715, 5.742, 5.887], [1.279, 4.962, 0.849], [3.616, 10.659, 9.788], [10.353, 10.345, 9.381], [2.429, 4.244, 8.045], [3.093, 10.325, 1.971]], "Zn": [[4.302, 1.356, 7.124], [8.811, 3.396, 3.211], [5.85, 3.814, 8.116], [1.65, 1.656, 5.672], [8.804, 2.047, 0.459], [9.829, 8.358, 1.56], [0.914, 9.35, 4.222], [6.008, 8.263, 6.399], [5.149, 5.341, 3.457], [8.666, 0.193, 3.533]]}}, "structure_relaxed_by_dft": {"cubic_cell_side_angstrom": 10.819, "positions_angstrom": {"Ge": [[2.809, 7.431, 10.697], [9.877, 0.631, 6.173], [1.202, 1.858, 10.068], [5.821, 7.29, 0.625], [0.206, 7.475, 9.436], [9.664, 5.114, 8.853], [0.605, 1.75, 2.281], [1.8, 9.719, 7.201]], "O": [[0.799, 2.854, 0.815], [3.169, 9.416, 8.24], [9.425, 6.957, 8.692], [1.893, 3.64, 5.847], [10.368, 2.34, 5.84], [9.019, 4.784, 7.128], [1.258, 0.212, 1.778], [9.695, 1.684, 2.528], [4.673, 0.007, 0.769], [10.352, 10.585, 4.647], [1.911, 7.111, 9.231], [1.52, 8.536, 5.909], [2.62, 4.553, 10.074], [1.957, 6.766, 1.216], [7.335, 0.89, 10.628], [8.501, 9.573, 9.752], [6.473, 4.197, 6.324], [8.437, 4.146, 9.615], [0.745, 5.998, 5.27], [3.271, 5.974, 4.052], [1.163, 2.723, 8.573], [5.4, 1.174, 5.44], [10.669, 5.725, 10.389], [1.519, 0.146, 9.602], [5.601, 4.246, 9.926], [7.265, 6.623, 10.511], [6.831, 0.66, 2.646], [4.387, 3.566, 3.965], [7.025, 2.112, 7.823], [10.734, 8.662, 10.727], [2.905, 9.224, 3.589], [6.883, 6.815, 7.415], [3.284, 5.816, 7.198], [8.769, 7.335, 5.023], [2.89, 9.161, 0.27], [9.198, 0.337, 7.838], [3.039, 1.774, 10.565], [9.274, 4.704, 4.577], [8.715, 6.774, 2.362], [3.031, 0.178, 6.052], [8.479, 3.704, 1.379], [8.232, 0.795, 5.408], [0.572, 4.862, 2.793], [8.318, 9.456, 2.233], [6.16, 8.855, 10.409], [6.863, 9.407, 7.701], [4.194, 8.31, 5.831], [4.418, 6.85, 10.477], [5.879, 8.383, 2.065], [0.203, 8.058, 3.027], [5.608, 2.951, 1.332], [2.954, 4.142, 1.766], [0.467, 5.061, 7.927], [7.089, 3.016, 3.977], [4.052, 0.674, 3.292], [5.904, 5.725, 1.628], [10.252, 1.252, 10.334], [6.408, 6.379, 4.437], [0.756, 0.332, 6.932], [0.326, 8.902, 8.188], [5.112, 0.539, 8.704], [4.019, 3.068, 7.912], [6.344, 9.283, 4.658], [1.562, 2.286, 3.648]], "Sn": [[4.075, 3.471, 0.191], [5.493, 2.09, 3.134], [7.132, 4.641, 0.35], [7.55, 7.968, 8.967], [10.716, 4.29, 6.087], [2.441, 4.154, 3.781], [7.198, 0.311, 8.672], [7.027, 2.299, 5.846], [2.708, 6.924, 5.713], [4.421, 10.086, 4.804], [7.381, 7.93, 3.494], [10.233, 6.404, 3.742], [6.66, 10.241, 1.081], [7.7, 5.741, 5.883], [1.27, 4.942, 0.855], [3.623, 10.637, 9.766], [10.337, 10.313, 9.384], [2.423, 4.25, 8.036], [3.1, 10.298, 1.96]], "Zn": [[4.286, 1.372, 7.096], [8.823, 3.389, 3.214], [5.842, 3.823, 8.102], [1.641, 1.645, 5.64], [8.785, 2.051, 0.465], [9.805, 8.33, 1.534], [0.921, 9.346, 4.194], [6.001, 8.248, 6.396], [5.134, 5.338, 3.46], [8.644, 0.183, 3.53]]}}, "run_times": ["melt and quench on the learned potential PET-MAD-S 1.6 (with VASP's single points, to correct its pressure), 6 runs (98 to 101 atoms): 2,004 to 4,776 s each on 16 vCPUs (AMD EPYC, Intel Xeon).", "r²SCAN+rVV10 relaxation in VASP, 6 runs (98 to 101 atoms): 538 to 1,090 s each on 16 vCPUs (AMD EPYC, Intel Xeon).", "r²SCAN response to a field in VASP, 4 runs (98 to 101 atoms): 2,490 to 2,916 s each on 16 vCPUs (AMD EPYC).", "r²SCAN+rVV10 force constants in VASP, 4 runs (98 to 101 atoms): 1,124 to 1,985 s each on 16 vCPUs (AMD EPYC).", "r²SCAN+rVV10 elastic constants in VASP, 6 runs (98 to 101 atoms): 1,562 to 3,055 s each on 16 vCPUs (AMD EPYC).", "HSE06 levels in VASP, 4 runs (98 to 101 atoms): 315 to 584 s each on 16 vCPUs (AMD EPYC, Intel Xeon).", "r²SCAN optical spectrum in VASP, 4 runs (98 to 101 atoms): 1,154 to 1,877 s each on 16 vCPUs (AMD EPYC, Intel Xeon)."]}